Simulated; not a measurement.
{"formula": "Sr2ScAsO6", "space_group": "Fm-3m", "property": "band gap under pressure", "method": {"name": "r²SCAN, from cells of slightly less and more volume with the shape and atoms relaxed, at 0 K", "program": "dft", "known_error": "In our tests of r²SCAN on nine mostly stiff crystals without moments, the gap's dE/d ln V was on average 1.0 eV from the measured one and its dE/dP 7 meV per GPa, though a soft crystal's error per GPa can be many times that."}, "notes": ["The remaining notes are on the crystal's structure and ground state.", "The gap in r²SCAN is typically 20 to 30% too narrow, by our tests."], "structure": {"cell": {"a": 7.811}, "sites": [["Sr", "8c", 0.25, 0.25, 0.25], ["Sc", "4a", 0, 0, 0], ["As", "4b", 0.5, 0.5, 0.5], ["O", "24e", 0.265, 0, 0]], "relaxed_in": "r²SCAN", "starting_structure": "a calculated one from the Alexandria database"}, "values": {"gap_slope_with_pressure_meV_per_GPa": 52.1, "gap_slope_with_log_volume_eV": -8.99, "least_direct_gap_slope_with_log_volume_eV": -9.14, "hydrostatic_bulk_modulus_GPa": 172}, "ground_state": {"method": "r²SCAN", "program": "dft", "energy_above_hull_meV_per_atom": 28, "band_gap_eV": 4.0, "magnetic_order": "none"}, "notes_on_the_results": {"notes": ["With 2% less and more volume (steps of 0.02 in ln V), and the shape and atoms relaxed, the pressure changes by +3.60 and −3.29 GPa, which is a bulk modulus of 172 GPa.", "The r²SCAN gap changes by +182 meV when squeezed and by −177 meV when stretched, so dE/d ln V is −8.99 eV and dE/dP is 52.1 meV per GPa.", "The least direct gap changes by +185 meV when squeezed and by −180 meV when stretched, so its dE/d ln V is −9.14 eV and its dE/dP is 53.0 meV per GPa."]}, "run_times": {"this_property": ["r²SCAN relaxation in a fixed cell, 3 runs (10 atoms, 7×7×7 k-mesh): from 6 s (1 step) to 11 s (3 steps) on 4 vCPUs (AMD EPYC), summing to 25 s.", "r²SCAN single point with band energies, 3 runs (10 atoms, bands at 21 k-points): from 3 s (4×4×4 k-mesh) to 7 s (5×5×5 k-mesh) on 4 vCPUs (AMD EPYC), summing to 14 s.", "Together these used 2.6 vCPU-minutes."]}}